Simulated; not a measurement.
{"formula": "Pu2AsO2", "space_group": "P-3m1", "property": "band gap", "method": {"name": "HSE06, without phonons or spin–orbit coupling", "program": "dft", "known_error": "In our tests HSE06 left no gap in two magnets that are measured to have one of about 1 eV or more."}, "notes": ["The calculation keeps the crystal's symmetry, so it could miss a gap that needs orbitals or charges to order, or atoms to pair.", "The remaining notes are on the crystal's structure and ground state.", "A partly filled 5f shell has several states in r²SCAN, and a calculation can end in one that is up to 0.1 eV per atom above the lowest, with another gap and another ranking of the magnetic orders. In our tests, r²SCAN's volumes for metals with moments on plutonium ran from 6% too small to 10% too large.", "The ground state's moments on plutonium are the spins alone, without the orbital moments that spin–orbit coupling brings. The real moments on plutonium, and their order, may be quite different, and in many such metals they vanish.", "DFT can miss strong correlation in the 5f bands of plutonium, so the real states at the Fermi level may be quite different.", "Without a U, r²SCAN can turn an insulating oxide or halide with moments into a metal.", "r²SCAN can give a metal moments that are too large, or that the real one lacks, and can choose the wrong order."], "caution": "The crystal's structure or ground state is in some doubt; see the notes after the results.", "structure": {"cell": {"a": 3.902, "c": 6.874}, "sites": [["Pu", "2d", "1/3", "2/3", 0.2803], ["As", "1a", 0, 0, 0], ["O", "2d", "1/3", "2/3", 0.6206]], "relaxed_in": "r²SCAN", "starting_structure": "a guess, made by putting other elements into another crystal's structure, and relaxing or resizing it with learned potentials"}, "values": {"band_gap_eV": 0.0}, "ground_state": {"method": "r²SCAN", "program": "dft", "energy_above_hull_meV_per_atom": 5, "band_gap_eV": 0.0, "band_gap_with_spin_orbit_eV": 0.0, "magnetic_order": "antiferromagnetic"}, "notes_on_the_results": {"notes": ["The remaining notes are on the crystal's structure and ground state.", "In its magnetic order, a distortion strains the crystal by up to 0.7% and shifts atoms by up to 0.03 Å, which is averaged out in the structure that is given.", "Spin–orbit coupling takes the ground state's density of states at the Fermi level from 0.84 to 1.17 per eV per atom. So large a change may come from a sharp peak, and is then unreliable."]}, "run_times": {"this_property": ["HSE06 single point with band energies, unfinished (20 atoms, 48 k-points, bands at 10 k-points, spin-polarised): 5.0 h on 16 vCPUs (Intel Xeon).", "PBEsol+U single point, 3 runs (20 atoms, 12 k-points, spin-polarised): 46 s to 2.6 min each on 4 vCPUs (Intel Xeon), summing to 4.2 min.", "PBEsol+U search for the lowest filling of the orbitals (20 atoms, 12 k-points, spin-polarised, light settings): 6.7 min on 4 vCPUs (Intel Xeon).", "HSE06 single point with band energies, 2 runs (20 atoms, 48 k-points, bands at 10 k-points, spin-polarised): 6.7 to 7.1 h each on 32 vCPUs (Intel Xeon).", "HSE06 single point with band energies, with its SCF unconverged, 2 runs (20 atoms, 48 k-points, bands at 10 k-points, spin-polarised): 6.5 to 12 min each on 32 vCPUs (Intel Xeon).", "Together these used 533 vCPU-hours."]}}